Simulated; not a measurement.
{"formula": "Ag2GeTeS2", "space_group": "Imm2", "property": "second-order optical susceptibility", "method": {"name": "r²SCAN perturbation theory to third order, for the electrons at low frequency with the ions held, on the structure from r²SCAN+rVV10", "program": "The DFT code, with our own scripts for the figures over directions", "known_error": "The error of these figures isn't known, since our tests against measurement counted no such run."}, "notes": ["The response has local fields but no excitons, and keeps r²SCAN's own gap, which is about 0.4 eV on its k-mesh, though a mesh can miss the band edges.", "The values leave out spin–orbit coupling.", "The remaining notes are on the crystal's structure and ground state.", "r²SCAN+rVV10 puts Cu's and Ag's filled d levels too high, so such a compound's gap is typically 0.6 to 1.1 eV too narrow, and can close."], "caution": "Some of these results are doubtful; see the notes after them.", "values": {"powder_d_pm_per_V": null, "largest_d_with_pump_and_harmonic_polarised_alike_pm_per_V": null}, "structure": {"cell": {"a": 4.113, "b": 11.938, "c": 6.065}, "sites": [["Ag", "4d", 0, 0.3204, 0], ["Ge", "2a", 0, 0, 0.0779], ["Te", "2b", 0, 0.5, 0.3006], ["S", "4d", 0, 0.1577, 0.2643]], "relaxed_in": "r²SCAN+rVV10", "starting_structure": "a calculated one, made by putting other elements into a structure from the Materials Project or the Crystallography Open Database and relaxing it with the learned potential PET-OMat"}, "ground_state": {"method": "r²SCAN+rVV10", "program": "dft", "energy_above_hull_meV_per_atom": 37, "magnetic_order": "none"}, "notes_on_the_results": {"notes": ["This run failed a check, so its figures are only in these notes, as calculated, and aren't given as values. In r²SCAN+rVV10 the least direct gap is only 0.40 eV, under our limit of 0.7 eV, below which a response of third order depends strongly on the gap, and may not be converged.", "d = χ⁽²⁾/2 in pm/V, with x, y and z along a, b and c: d₃₂ = +137, d₃₁ = +45.6, d₃₃ = −5.48, and symmetry gives the rest.", "Kurtz and Perry's root mean square over orientations, as for a powder, is 96.8 pm/V. With the pump and its harmonic polarised alike, d reaches 157 pm/V, at θ = 55° from z and φ = 90° from x.", "The electrons' refractive index at low frequency is 3.271 for light polarised along a, 2.839 along b and 3.008 along c. Miller's ratio, the powder's d over the cube of the mean susceptibility of 8.27, is 0.171 pm/V. The run bounds its own numerical error at 0.65 pm/V in an entry of d."]}, "run_times": {"this_property": ["r²SCAN DFPT Raman tensors and χ⁽²⁾ with their ground state (6 atoms, 72 k-points, 2,592-point k-mesh for the density and further k-points of its own for the field's response): 11 min on 16 vCPUs (AMD EPYC)."]}}